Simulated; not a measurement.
{"step": "CH3C(N)(O)N* → CH3C(N)N* + O*", "face": "Cu(111)", "about": "Part of a network of reactions for the thermal atomic layer deposition of Cu on itself. The slab was cut from the crystal at rev-vdW-DF2's lattice (a = 3.608 Å), and is 6.2 Å thick, with its lowest 50% of atoms held. In rev-vdW-DF2's tests of this slab with Cl, CO and an adatom, a finer k-mesh than the energies' moved an energy of adsorption by up to 0.02 eV (1.4%), a wider cell (where the site was the same) by 0.03 eV (2.2%), and more held layers by 0.04 eV (3.0%), where the percentages are of those energies' mean size.", "method": "Plane-wave PAW DFT in our DFT code. rev-vdW-DF2 made the structures and vibrations, from starts that learned potentials proposed, and r²SCAN+rVV10, optB88-vdW and RPBE are single points on those structures. optB88-vdW is close kin to rev-vdW-DF2, so their agreement shows little, and RPBE has no dispersion, so it binds large fragments too weakly. A star marks what is adsorbed. Each fragment is alone in its cell on a clean face, where a film that grows is crowded and rough. Energies are electronic, with no zero-point energy unless they say so. The slab is Cu64, with its lowest 32 atoms held, in a cell of 0.90 nm² by 22.5 Å, with a dipole correction. Its k-mesh is 2×2 shifted for structures and 4×4 shifted for energies, which are extrapolated from a Gaussian smearing of 0.2 eV. Each energy had a search for lower electronic states. rev-vdW-DF2's also tested for a magnet, and the other methods have spin only where it found one. Wavenumbers are with the slab held still, so by the reduced mass the stretch of a bond to one of its atoms is too low, by up to about half where that atom is much the lighter. Reactants and products are each at their lowest found, and apart, from runs that aren't among those timed here. Atoms count as bonded within 1.22 times the sum of their covalent radii plus 0.1 Å, and hollows of different stacking aren't told apart.", "search": "The learned potential PET-MAD began 18 scans and 40 guesses with the bonds half made, and refined the lowest, which it also tried at 24 other places. Another learned potential climbed from 32 copies of the lowest tops. DFT tried 4 of the lowest paths, and a lower one may exist. Moves between sites and conformers are taken to be faster than the step. One calculator jumped between all these structures, which is the likely cause of any warning on its trajectory's energy.", "known_errors": ["Against 15 barriers of small molecules on Ru, Rh, Ir and NiAl, derived from measurements (three are those of functionals that match molecular beams, one of them RPBE), the mean absolute error was 0.41 eV (46% of the mean size) in rev-vdW-DF2, 0.50 (55%) in r²SCAN+rVV10, 0.35 (39%) in optB88-vdW and 0.16 (18%) in RPBE. On average rev-vdW-DF2 put the 7 from the gas 0.56 eV (77%) too low, the 5 splittings on the surface 0.29 eV (31%) too low and the 3 recombinations 0.28 eV (22%) too high. In rev-vdW-DF2, 29 differences between them of over 0.2 eV (0.87 on average) were 58% off, and 86% had the right sign. So rev-vdW-DF2 missed our pass mark (0.2 eV and 25%, with differences under 50% off and 85% right in sign). RPBE met it. Trends between faces are barely tested. No measured case had a halogen, a precursor or a large ligand, or was on Mo or a silicide.", "A random 162 steps were searched again on PET-MAD alone, about three times as hard and from another seed. In rev-vdW-DF2 its top was over 0.1 eV lower (about 14% of a typical barrier) in 24, and that much higher in 11. Only 10 of the lower ones were converged saddles that lead to the products, and those were at most 0.5 eV lower.", "As a test of the program alone, VASP made r²SCAN+rVV10 single points on the same structures for 1099 steps of smaller fragments without spin. Its barriers differed from our DFT code's by a mean 0.004 eV (0.6% of their mean size), and by at most 0.03."], "outcome": "The top is a saddle that was converged on DFT's forces, with a negative curvature along its mode. DFT relaxations from its two sides gave the structures before and after it. Those could stop at 0.05 eV/Å, so either may be a shelf and no true minimum.", "top_above_the_reactants_eV": {"rev-vdW-DF2": 0.15, "r²SCAN+rVV10": 0.12, "optB88-vdW": 0.15, "RPBE": 0.2, "range": "0.08 eV, 52% of their mean size (0.03 eV without RPBE)"}, "reaction_energy_eV": {"rev-vdW-DF2": -1.2, "r²SCAN+rVV10": -1.42, "optB88-vdW": -1.22, "RPBE": -1.21, "range": "0.22 eV, 17% of their mean size (0.22 eV without RPBE)", "signs": "agree"}, "rates": {"about": "By transition-state theory, at kT/h over the highest in free energy of the top and the two sides, with no tunnelling, diffusion or count of equivalent paths. Where two fragments meet, a constant is per site, and is to be multiplied by both coverages. The adsorbate's atoms vibrate harmonically on a rigid slab, with imaginary modes and those under 50 cm⁻¹ raised to that, which understates the entropy of what is loosely bound.", "°C": [200, 300, 400], "forward": {"rev-vdW-DF2_zero_point_change_to_the_top_eV": -0.03, "rev-vdW-DF2_prefactor_over_the_top_at_300_°C_per_s": "8.6e+12", "log10_rate_constant_per_s": {"rev-vdW-DF2": [11.6, 11.9, 12.1], "r²SCAN+rVV10": [12.0, 12.2, 12.3], "optB88-vdW": [11.7, 11.9, 12.1], "RPBE": [11.1, 11.4, 11.7], "range": [0.9, 0.8, 0.6], "range_without_RPBE": [0.4, 0.3, 0.2]}}, "backward": {"rev-vdW-DF2_zero_point_change_to_the_top_eV": -0.03, "rev-vdW-DF2_prefactor_over_the_top_at_300_°C_per_s": "1.6e+12", "log10_rate_constant_per_s": {"rev-vdW-DF2": [-1.9, 0.5, 2.3], "r²SCAN+rVV10": [-4.0, -1.1, 0.9], "optB88-vdW": [-2.1, 0.4, 2.2], "RPBE": [-2.6, 0.0, 1.8], "range": [2.1, 1.6, 1.4], "range_without_RPBE": [2.1, 1.6, 1.4]}}}, "in_rev-vdW-DF2": {"apart": {"CH3C(N)(O)N*": "C to 1 Cu; N to 3 Cu (×2); O to 2 Cu", "CH3C(N)N*": "C to 1 Cu; N to 3 Cu (×2)", "O*": "O to 3 Cu"}, "along_the_path": {"before": {"eV_against_the_top_on_the_structures_mesh": -0.17, "parting_C5–O8_Å": 1.44, "bonded": "C to 1 Cu; N to 3 Cu (×2); O to 2 Cu"}, "top": {"eV_against_the_top_on_the_structures_mesh": 0.0, "parting_C5–O8_Å": 1.76, "bonded": "C to 1 Cu; N to 3 Cu (×2); O to 3 Cu"}, "after": {"eV_against_the_top_on_the_structures_mesh": -1.24, "parting_C5–O8_Å": 3.44, "bonded": "C to 1 Cu; N to 3 Cu (×2); O to 3 Cu"}}, "at_the_top": {"bonds_to_the_slab_Å": {"C5–Cu(s)": [2.18], "N6–Cu(s)": [1.92, 1.93, 2.07], "N7–Cu(s)": [1.92, 1.93, 2.08], "O8–Cu(s)": [1.95, 1.95, 2.23]}, "own_bonds_Å": {"C1–H2": 1.1, "C1–H3": 1.1, "C1–H4": 1.1, "C1–C5": 1.5, "C5–N6": 1.43, "C5–N7": 1.43, "C5–O8": 1.76}, "bader_charge_e": -1.96, "bader_charges_e": {"C1": 0.06, "H2": 0.03, "H3": 0.02, "H4": 0.03, "C5": 0.85, "N6": -1.01, "N7": -1.02, "O8": -0.92}, "work_function_eV": {"clean": 5.02, "with_it": 4.96}, "d_band_centre_of_the_bonded_atoms_when_clean_eV": -2.44, "largest_move_of_a_slab_atom_Å": 0.33, "wavenumbers_cm-1": "381i 162 168 200 233 251 329 339 425 447 505 567 610 818 835 999 1054 1173 1338 1417 1417 2958 3032 3054", "structure_Å": "C1 0.00 0.00 3.34; H2 -0.89 0.55 3.66; H3 0.00 -1.00 3.79; H4 0.90 0.54 3.65; C5 -0.01 -0.15 1.84; N6 1.16 -0.68 1.22; N7 -1.18 -0.69 1.23; O8 -0.02 1.53 1.32; Cu(s) -0.02 0.04 -0.33; Cu(s) 1.27 -2.27 0.13; Cu(s) 2.59 0.05 0.16; Cu(s) -1.30 -2.27 0.14; Cu(s) -2.61 0.04 0.17; Cu(s) -1.35 2.28 0.12; Cu(s) 1.32 2.29 0.12"}}, "run_times": ["a search for a fragment's poses with the learned potential PET-MAD (72 atoms): 544 s on 16 vCPUs (AMD EPYC).", "a search for a step's saddles with the learned potential PET-MAD (72 atoms): 560 s on 16 vCPUs (AMD EPYC).", "rev-vdW-DF2 search for a saddle and its ends in our DFT code, with the learned potential PET-MAD choosing the steps, 2 runs (72 atoms): 381 to 652 s each on 16 vCPUs (AMD EPYC, Intel Xeon).", "rev-vdW-DF2 relaxation of a slab in our DFT code (64 atoms): 33 s on 16 vCPUs (AMD EPYC).", "rev-vdW-DF2 single point on a slab in our DFT code, with a search for lower electronic states, 3 runs (64 to 72 atoms): 61 to 1,014 s each on 16 vCPUs (AMD EPYC, Intel Xeon).", "r²SCAN+rVV10 single point on a slab in our DFT code, with a search for lower electronic states, 2 runs (64 to 72 atoms): 156 to 365 s each on 16 vCPUs (AMD EPYC, Intel Xeon).", "optB88-vdW single point on a slab in our DFT code, with a search for lower electronic states, 2 runs (64 to 72 atoms): 51 to 79 s each on 16 vCPUs (AMD EPYC).", "RPBE single point on a slab in our DFT code, with a search for lower electronic states, 2 runs (64 to 72 atoms): 42 to 55 s each on 16 vCPUs (AMD EPYC).", "searches for saddles and their ends with a learned potential, and not DFT (72 atoms): 10 s on one shared H100.", "rev-vdW-DF2 force constants of an adsorbate by finite differences in our DFT code, 2 runs (72 atoms): 266 to 497 s each on 16 vCPUs (AMD EPYC, Intel Xeon)."]}